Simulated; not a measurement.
{"formula": "C9H27Si3Sn", "space_group": "R32", "property": "Bader charges", "method": {"name": "r²SCAN+rVV10, with Bader's analysis of the density", "program": "our DFT code", "known_error": "In our tests on over 100 crystals, our DFT code's and VASP's mean charges of an element differed by 0.01 e in the median, and by about 0.3 e at most, in perchlorates, where our DFT code's match a calculation with all the electrons."}, "notes": ["A Bader charge is not an oxidation state: in a salt it's usually smaller, and in an alloy it also counts how the atoms share the space.", "Our own script averages the atoms' charges, and gives any maximum of the density on a bond between two like atoms of a non-metal or metalloid to those atoms.", "The values leave out spin–orbit coupling.", "The remaining notes are on the crystal's structure and ground state.", "In a crystal of molecules, the gap in r²SCAN+rVV10 was typically 35 to 45% narrower than by G₀W₀ in our tests."], "caution": "The crystal's structure or ground state is in some doubt; see the notes after the results.", "structure": {"cell": {"a": 16.43, "c": 11.733}, "sites": [["Sn", "6c", 0, 0, 0.1195], ["Si", "18f", 0.0812, 0.1665, 0.2083], ["C", "18f", -0.003, 0.2159, 0.8053], ["C", "18f", 0.0562, 0.8997, 0.3645], ["C", "18f", 0.0841, 0.616, 0.81], ["H", "18f", -0.0164, 0.8446, 0.3794], ["H", "18f", 0.0374, 0.2901, 0.23], ["H", "18f", 0.0195, 0.5875, 0.8605], ["H", "18f", 0.0667, 0.9635, 0.4067], ["H", "18f", 0.0147, 0.238, 0.8939], ["H", "18f", -0.0256, 0.756, 0.1412], ["H", "18f", 0.0766, 0.8081, 0.0562], ["H", "18f", 0.0631, 0.2404, 0.7591], ["H", "18f", 0.1019, 0.8782, 0.4068]], "relaxed_in": "r²SCAN+rVV10", "starting_structure": "a measured one from the Crystallography Open Database"}, "values": {"mean_charges_e": {"Sn": -0.03, "Si": 2.18, "C": -0.77, "H": 0.01}, "mean_basin_volumes_Å3": {"Sn": 33.9, "Si": 9.5, "C": 14.4, "H": 7.8}}, "ground_state": {"method": "r²SCAN+rVV10", "program": "our DFT code", "energy_above_hull_meV_per_atom": 64, "magnetic_order": "none"}, "notes_on_the_results": {"notes": ["The basins leave out 12% of the cell, where the density is under 0.001 electrons per bohr³.", "The remaining notes are on the crystal's structure and ground state.", "The crystal's relaxation moved far from the starting structure."]}, "run_times": {"this_property": ["Our DFT code, r²SCAN+rVV10 single point with Bader charges (80 atoms, 54 k-points): 50 s on 16 vCPUs (AMD EPYC)."]}}